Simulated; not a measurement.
{"formula": "K3YSi2O7", "space_group": "P6_3/mmc", "property": "phonon spectrum", "method": {"name": "harmonic phonons by finite displacements in r²SCAN", "program": "Our DFT code for the forces and phonopy 4.13 for the interpolation, with our own scripts for the force constants and sums", "known_error": "In our tests of r²SCAN, 11 of 136 crystals with a measured structure had an imaginary mode, and in 7 crystals whose lowest mode was at 20i to 73i cm⁻¹, VASP's lay within 9 cm⁻¹ of it."}, "notes": ["The force constants are from frozen waves at 4 distinct wavevectors, on a superlattice that is at least 11 Å across.", "The LO–TO splitting is from Born charges and ε∞ found by perturbation theory in our DFT code with r²SCAN.", "The zone's boundary is listed only where a wave doubles the cell.", "The dispersion's lines are in the reciprocal axes of the conventional cell, and run from Γ up to the wave that doubles the primitive cell. A point with * is interpolated, which is least sure for the lowest branches, and can make a real mode imaginary. At ζ = 0 the longitudinal modes have their shift for that direction.", "A negative frequency is an imaginary one.", "The remaining notes are on the crystal's structure and ground state.", "The gap in r²SCAN is typically 20 to 30% too narrow, by our tests."], "caution": "Some of these results are doubtful; see the notes after them.", "structure": {"cell": {"a": 5.775, "c": 14.102}, "sites": [["K", "2b", 0, 0, 0.25], ["K", "4f", "1/3", "2/3", 0.5882], ["Y", "2a", 0, 0, 0], ["Si", "4f", "1/3", "2/3", 0.133], ["O", "2c", "1/3", "2/3", 0.25], ["O", "12k", 0.1795, 0.359, 0.0965]], "relaxed_in": "r²SCAN", "starting_structure": "a calculated one from the Materials Cloud three-dimensional crystals database, as copied in the data set Massive Atomic Diversity"}, "values": {"has_imaginary_modes": true, "most_imaginary_frequency_cm-1": -45, "most_imaginary_at": "Γ", "highest_frequency_cm-1": 1107, "optical_frequencies_at_gamma_cm-1": [-45, -45, 62, 62, 82, 82, 95, 96, 99, 99, 115, 119, 119, 122, 124, 125, 137, 137, 139, 139, 142, 143, 150, 150, 151, 151, 152, 152, 171, 174, 174, 174, 185, 219, 219, 233, 233, 242, 276, 311, 311, 334, 334, 349, 349, 367, 371, 371, 405, 456, 485, 485, 487, 487, 511, 511, 511, 511, 512, 641, 648, 875, 925, 925, 926, 926, 929, 929, 930, 930, 937, 959, 971, 1051, 1107], "frequencies_at_zone_boundary_cm-1": {"M": [-14, 12, 67, 88, 95, 100, 101, 104, 110, 113, 118, 119, 125, 126, 126, 127, 129, 130, 130, 134, 141, 141, 155, 155, 159, 170, 171, 171, 182, 187, 190, 192, 198, 209, 209, 210, 217, 218, 226, 233, 233, 240, 298, 314, 323, 329, 331, 338, 346, 359, 383, 387, 464, 474, 481, 491, 503, 509, 510, 517, 533, 536, 638, 643, 866, 876, 926, 926, 929, 930, 940, 944, 948, 949, 1027, 1050, 1053, 1055], "A": [29, 29, 29, 29, 41, 41, 41, 41, 93, 93, 95, 95, 119, 119, 122, 122, 122, 122, 132, 132, 133, 133, 133, 133, 142, 142, 150, 150, 150, 150, 162, 162, 162, 162, 195, 195, 227, 227, 227, 227, 283, 283, 320, 320, 320, 320, 363, 363, 363, 363, 391, 391, 486, 486, 486, 486, 511, 511, 511, 511, 514, 514, 644, 644, 925, 925, 925, 925, 928, 928, 930, 930, 930, 930, 966, 966, 1107, 1107], "L": [41, 41, 76, 76, 98, 98, 104, 104, 113, 113, 118, 118, 122, 122, 126, 126, 126, 126, 136, 136, 146, 146, 146, 146, 161, 161, 171, 171, 178, 178, 195, 195, 209, 209, 209, 209, 222, 222, 229, 229, 231, 231, 308, 308, 319, 319, 348, 348, 351, 351, 379, 379, 474, 474, 485, 485, 502, 502, 514, 514, 537, 537, 640, 640, 871, 871, 926, 926, 929, 929, 943, 943, 947, 947, 1037, 1037, 1056, 1056]}, "dispersion_cm-1": {"(ζ, 0, 0)": {"ζ = 0": [-45, -45, 0, 0, 0, 62, 62, 82, 84, 95, 96, 99, 99, 115, 119, 119, 122, 124, 125, 137, 137, 139, 139, 142, 143, 150, 150, 151, 152, 152, 170, 171, 174, 174, 174, 185, 219, 219, 233, 242, 276, 305, 311, 311, 334, 334, 349, 365, 367, 371, 371, 405, 456, 485, 485, 487, 487, 511, 511, 511, 512, 516, 641, 648, 875, 925, 925, 925, 929, 929, 930, 930, 937, 959, 971, 1032, 1051, 1107], "ζ = 1/4*": [-31, 45, 62, 63, 73, 86, 90, 103, 106, 107, 111, 114, 118, 123, 123, 123, 126, 127, 129, 131, 134, 144, 146, 148, 150, 152, 154, 159, 163, 172, 173, 174, 177, 179, 183, 208, 208, 221, 234, 236, 254, 284, 305, 328, 329, 338, 338, 344, 354, 365, 379, 383, 456, 481, 488, 491, 494, 507, 508, 517, 523, 530, 635, 646, 874, 881, 926, 927, 928, 929, 934, 935, 955, 961, 998, 1043, 1049, 1083], "ζ = 1/2": [-14, 12, 67, 88, 95, 100, 101, 104, 110, 113, 118, 119, 125, 126, 126, 127, 129, 130, 130, 134, 141, 141, 155, 155, 159, 170, 171, 171, 182, 187, 190, 192, 198, 209, 209, 210, 217, 218, 226, 233, 233, 240, 298, 314, 323, 329, 331, 338, 346, 359, 383, 387, 464, 474, 481, 491, 503, 509, 510, 517, 533, 536, 638, 643, 866, 876, 926, 926, 929, 930, 940, 944, 948, 949, 1027, 1050, 1053, 1055]}, "(ζ, ζ, 0)": {"ζ = 0": [-45, -45, 0, 0, 0, 62, 62, 82, 84, 95, 96, 99, 99, 115, 119, 119, 122, 124, 125, 137, 137, 139, 139, 142, 143, 150, 150, 151, 152, 152, 170, 171, 174, 174, 174, 185, 219, 219, 233, 242, 276, 305, 311, 311, 334, 334, 349, 365, 367, 371, 371, 405, 456, 485, 485, 487, 487, 511, 511, 511, 512, 516, 641, 648, 875, 925, 925, 925, 929, 929, 930, 930, 937, 959, 971, 1032, 1051, 1107], "ζ = 1/3*": [18, 46, 46, 99, 99, 106, 106, 117, 117, 121, 123, 123, 126, 130, 130, 130, 136, 136, 140, 142, 159, 159, 162, 164, 164, 166, 169, 169, 180, 180, 189, 189, 190, 190, 195, 200, 208, 219, 230, 230, 240, 240, 307, 320, 320, 323, 323, 342, 356, 365, 365, 376, 465, 465, 484, 487, 511, 511, 517, 517, 534, 534, 640, 640, 870, 870, 932, 932, 933, 933, 937, 942, 949, 949, 1032, 1044, 1049, 1049], "ζ = 1/2": [-14, 12, 67, 88, 95, 100, 101, 104, 110, 113, 118, 119, 125, 126, 126, 127, 129, 130, 130, 134, 141, 141, 155, 155, 159, 170, 171, 171, 182, 187, 190, 192, 198, 209, 209, 210, 217, 218, 226, 233, 233, 240, 298, 314, 323, 329, 331, 338, 346, 359, 383, 387, 464, 474, 481, 491, 503, 509, 510, 517, 533, 536, 638, 643, 866, 876, 926, 926, 929, 930, 940, 944, 948, 949, 1027, 1050, 1053, 1055]}, "(0, 0, ζ)": {"ζ = 0": [-45, -45, 0, 0, 0, 62, 62, 82, 82, 95, 96, 99, 99, 115, 119, 119, 124, 124, 125, 137, 137, 139, 139, 142, 143, 150, 150, 151, 151, 152, 152, 171, 174, 174, 185, 196, 219, 219, 233, 233, 242, 311, 311, 320, 334, 334, 349, 349, 367, 371, 371, 405, 485, 485, 487, 487, 511, 511, 511, 511, 512, 516, 641, 648, 921, 925, 925, 925, 925, 929, 929, 930, 930, 937, 959, 971, 1107, 1107], "ζ = 1/4*": [-36, -36, 21, 21, 48, 56, 56, 63, 63, 95, 95, 111, 111, 116, 120, 122, 122, 122, 127, 135, 135, 137, 137, 142, 142, 150, 150, 150, 151, 151, 155, 155, 170, 170, 192, 196, 222, 222, 231, 231, 256, 308, 314, 314, 328, 328, 354, 354, 369, 369, 376, 401, 486, 486, 487, 487, 511, 511, 511, 511, 513, 515, 642, 647, 923, 925, 925, 925, 925, 929, 929, 930, 930, 934, 961, 969, 1107, 1107], "ζ = 1/2": [29, 29, 29, 29, 41, 41, 41, 41, 93, 93, 95, 95, 119, 119, 122, 122, 122, 122, 132, 132, 133, 133, 133, 133, 142, 142, 150, 150, 150, 150, 162, 162, 162, 162, 195, 195, 227, 227, 227, 227, 283, 283, 320, 320, 320, 320, 363, 363, 363, 363, 391, 391, 486, 486, 486, 486, 511, 511, 511, 511, 514, 514, 644, 644, 925, 925, 925, 925, 928, 928, 930, 930, 930, 930, 966, 966, 1107, 1107]}}, "density_of_states": {"bin_width_cm-1": 100, "percent_of_modes": [8, 35, 10, 13, 6, 7, 3, 0, 2, 11, 5, 0], "percent_imaginary": 0.4}, "mean_frequency_cm-1": null, "zero_point_energy_meV_per_atom": null, "vibrational_entropy_J_per_K_mol_atoms": null, "isochoric_heat_capacity_J_per_K_mol_atoms": null}, "ground_state": {"method": "r²SCAN", "program": "our DFT code", "energy_above_hull_meV_per_atom": 0, "magnetic_order": "none"}, "notes_on_the_results": {"notes": ["There are imaginary modes at 2 of the 4 wavevectors that were calculated. The lowest calculated mode is 45i cm⁻¹ at Γ. It has 68% of its kinetic energy on O and 29% on K. O moves furthest. So the crystal would distort at 0 K, unless zero-point motion prevents it. Heat can make such a structure stable, which harmonic phonons can't show.", "The optical frequencies at Γ are without the shift of the longitudinal modes, which takes none above the highest.", "The sums over the modes don't count as values, since they need every mode to be real. With every imaginary mode, which is 0.4% of all, taken as a real one of the same size, the sums over the zone give a mean frequency of 376 cm⁻¹, a zero-point energy of 69.9 meV per atom, and at 298 K an entropy of 23.0 and a heat capacity of 18.7 J/(K·mol of atoms). The lowest gap in the spectrum runs from 405 to 456 cm⁻¹."]}, "run_times": {"this_property": ["Our DFT code, r²SCAN single point (26 atoms, 32 k-points): 18 s on 4 vCPUs (AMD EPYC).", "Our DFT code, r²SCAN single point, 46 runs: from 8 s (26 atoms, 32 k-points) to 20 s (52 atoms, 16 k-points) on 16 vCPUs (AMD EPYC), summing to 11 min.", "Our DFT code, r²SCAN DFPT permittivity and Born charges with their ground state (26 atoms, 32 k-points, further k-points of its own for the field's response): 15 s on 16 vCPUs (AMD EPYC).", "phonopy, phonon spectrum and thermal properties from given force constants (26 atoms): 6 s on 4 vCPUs (AMD EPYC).", "phonopy, phonon density of states from given force constants (26 atoms): 3 s on 4 vCPUs (AMD EPYC).", "phonopy, phonon dispersion from given force constants (26 atoms): 2 s on 4 vCPUs (AMD EPYC).", "Together these used 3.0 vCPU-hours."]}}